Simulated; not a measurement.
{"property": "capture of carriers at a defect's level", "host": "bixbyite In₂O₃", "formula": "In2O3", "space_group": "Ia-3", "defect": "F on a site of O next to a vacancy of In", "symbol": "F_O–v_In", "level": "(-1/-2)", "lies_on": "site 2 of In's 2 kinds (6 O at a mean 2.19 Å in the crystal)", "series": ["Capture at the levels of F_O–v_In in bixbyite In₂O₃", "Capture at the (-1/-2) level of F_O in bixbyite In₂O₃, alone and with a neighbouring defect", "Capture at the (-1/-2) level of v_In in bixbyite In₂O₃, alone and with a neighbouring defect"], "method": "Every value is calculated by DFT, and not measured, in our plane-wave PAW DFT code. Each is under its method's name: the screened hybrid HSE06; DD-r²SCAN, which is r²SCAN with a share of 1/ε∞ = 0.232 of unscreened exact exchange; the middle-range hybrid HISS; or plain r²SCAN, whose gap is too narrow. The cell has 160 sites, on r²SCAN's lattice, with one mean-value k-point and smooth cutoffs centred on 510 eV (HSE06 and HISS) and 570 eV (DD-r²SCAN and r²SCAN). Each charge's start came from a search of many sites, shapes and spins in r²SCAN and HSE06, on an earlier build. HSE06 relaxed those starts. To find two states that a downhill path joins, one charge's structure is then given the other charge and relaxed. Each method relaxed both states at those spins, and followed each along the line through the minima, with closed shells kept unpolarised. Lower electronic states were searched for at both minima's structures, and not at the other points. The points take a looser SCF tolerance than the default, which moved a test's energy by under 0.2 meV. Where the carrier leaves its orbital on the defect, the difference of the two curves is extended as a straight line. Levels have Kumagai and Oba's correction (Phys. Rev. B 89, 195205), and count from that method's own band edges. The ions beyond the cell are added, as a second vibration that a point charge displaces, to the relaxation energies, Huang–Rhys factors, light, barriers and cross-sections. Cross-sections follow Alkauskas, Yan and Van de Walle (Phys. Rev. B 90, 075202), on each method's anharmonic curves. All take HSE06's electron–phonon coupling with the bands within 26 meV of the edge, uncorrected for the cell's charge, and a point charge's Sommerfeld factor at HSE06's harmonic mean mass. That analysis is by our own code. There is no spin–orbit coupling, dispersion term, vibrational entropy or narrowing of the gap by vibrations.", "lab_check": {"result": "This kind missed most of the marks that were set before it was compared with measurements. Only its levels passed. The figures are HSE06's, mostly for Si, Ge and GaN, and no gate oxide or silicon nitride was checked.", "levels": "Passed in HSE06 and DD-r²SCAN, and missed in the other two. 55 of 57 were found, and missed by 0.13 eV on average (10% of the gap), and by up to 0.67. DD-r²SCAN's missed by 0.13, HISS's by 0.18 and r²SCAN's by 0.28. Differences within a host missed by 0.14 eV, which is 90% of their mean size, though those over 0.2 eV had the right sign in 93% of pairs. The only three in oxides (Ga₂O₃ and ZnO) were all about 0.4 eV too shallow (34 to 71% of their depth). HSE06's gaps of GaN and AlN are 8% too narrow, and the other hybrids' 5 to 16% too wide. Oxides' gaps may be further off.", "relaxation_energies": "Missed. 20 were too large by 0.17 eV on average (53% of the measured mean), as an offset and not a factor, and the other hybrids' were larger still. In GaN about 0.07 eV of that comes from how the measured ones are defined. Changes within a host were good to 28%, and those over 0.1 eV had the right sign in 96% of pairs. Ten phonon energies were 37% too low, largely as they leave out the ions beyond the cell.", "light": "Missed. All 16 energies were too low, by 0.45 eV on average (17%; DD-r²SCAN's missed by 12% and HISS's by 11%) and by up to 1.3 in ZnO, though changes over 0.2 eV within a host all had the right sign. Ten widths in GaN were within 11% on average, but their order was unreliable.", "cross_sections": "Missed badly. 30 of 44 got a value. The 16 that release under three times their relaxation energy were off by a median factor of 10, and by up to 10⁵. The other 14 were off by a median factor of about 6,000, and by up to 10¹⁰ or more, nearly all too low, as were all 7 at attractive centres.", "barriers": "Missed. The cross-sections' own had a value for only 11, which missed by 0.02 eV on average, or as much as their size. Of the 16 classical barriers on the curves, 8 were under 0.1 eV, and the rest were 0.12 to 2.3 eV. So a high barrier or a small cross-section here doesn't show that the real capture is slow."}, "known_error": "A random sample, of 69 levels of 25 defects, was repeated in HSE06 in a cell about twice as large, at one k-point. In gaps over 2 eV the levels moved by 0.3% of the gap on average, the relaxation energies by 1.5% of their mean and the barriers by 5% of theirs. In narrower gaps those were 1.3%, 7% and 27%, the last mostly in a few cases. Cross-sections typically moved under twofold, but at worst by over 10⁵ (in Ge). By the later, fuller set of those repeats, about one in nine distances between the minima, and one in seven Huang–Rhys factors, moved by 10% or more. Searching 26 crossings in all coordinates changed their barriers by about 20% of their mean, and lowered 5 by over 0.1 eV. In a small cell, VASP's HSE06 repeated 172 sums of the two relaxation energies to 0.3% of their mean in the wider gaps, and to 0.5% in the narrower. In one more it ended in another electronic state, and was 55% higher. A barrier that rests on an extended curve is rough. Searching 61 defects again, with three times the random moves, found a lower state at 7 of their 183 stable charges (4%).", "definitions": "Q is the mass-weighted distance along the straight line from the higher charge's minimum (x = 0) to the lower's (x = 1). A charge's relaxation energy is its energy at the other's structure above its own minimum. Its phonon energy is from the cell's curvature along Q about that minimum, and its Huang–Rhys factor counts the phonons in its relaxation. A barrier on the curves is the least classical energy at which the two states meet, with the carrier at its band's edge. Tunnelling or a crossing off the line can make a real activation energy far lower, and a repulsive centre's field adds to it. Marcus's is (released − λ)²/4λ, for the mean relaxation energy λ, where the two are within twofold. A capture is inverted if it releases more than the final charge's relaxation energy. Light's energies are vertical ones, between the level and that band's edge. They're given where they lie in the gap and both charges keep the carrier on the defect, and don't show that it glows. A width is at half height, for a Gaussian. It takes one vibration along the line for all those in the cell, and so is narrower than they would give wherever soft and stiff ones both take part. A cross-section is for direct capture by many phonons alone, into one final structure, and is the coefficient over √(3kT/m), with the density-of-states mass. It leaves out capture through excited or hydrogen-like states, other vibrations, Auger capture and light, so a real one can be far larger. The carrier is taken to be in its band, though many oxides trap holes by themselves. A host's atom between the sites, with an empty site beside it, has sometimes just swung aside by about 1 Å, with its bonds whole. A small v is a vacancy.", "notes_with_values_in_HSE06_unless_they_name_another_method": ["In this host HSE06 traps a hole with no defect, about 0.12 eV from its band's edge. So a defect binds one only by as much as its level is deeper than that.", "Some of these results are doubtful; see the notes after them."], "band_gap_eV": {"HSE06": 2.6, "DD-r²SCAN": 3.52, "HISS": 3.55, "r²SCAN": 1.67}, "level_above_valence_band_eV": {"HSE06": 1.64, "DD-r²SCAN": 2.23, "HISS": 2.17, "r²SCAN": 1.0}, "distance_between_the_minima_u½Å": {"HSE06": 3.2, "DD-r²SCAN": 3.3, "HISS": 3.43, "r²SCAN": 2.58}, "longest_move_of_an_atom_Å": {"HSE06": 0.17, "DD-r²SCAN": 0.18, "HISS": 0.18, "r²SCAN": 0.14}, "part_of_each_relaxation_energy_from_ions_beyond_the_cell_eV": 0.22, "states": [{"charge": -1, "net_spin_μB": 1, "structure_in_HSE06": "One F lies on a 4-fold site of O, with 3 In at 2.20 to 2.31 Å and 3 O at 2.72 to 2.77 Å. A 6-fold site of In is empty, 2.19 Å from the F.", "relaxation_energy_eV": {"HSE06": 0.97, "DD-r²SCAN": 1.15, "HISS": 1.28, "r²SCAN": 0.49}, "phonon_energy_meV": {"HSE06": 26, "DD-r²SCAN": 26, "HISS": 27, "r²SCAN": 22}, "Huang_Rhys_factor": {"HSE06": 32.0, "DD-r²SCAN": 38.0, "HISS": 43.0, "r²SCAN": 15.0}}, {"charge": -2, "net_spin_μB": 0, "structure_in_HSE06": "One F lies on a 4-fold site of O, with 3 In at 2.21 to 2.31 Å and 3 O at 2.72 to 2.76 Å. A 6-fold site of In is empty, 2.20 Å from the F.", "relaxation_energy_eV": {"HSE06": 1.19, "DD-r²SCAN": 1.27, "HISS": 1.36, "r²SCAN": 0.88}, "phonon_energy_meV": {"HSE06": 30, "DD-r²SCAN": 30, "HISS": 30, "r²SCAN": 30}, "Huang_Rhys_factor": {"HSE06": 36.0, "DD-r²SCAN": 38.0, "HISS": 41.0, "r²SCAN": 25.0}}], "electron_capture": {"reaction": "F_O–v_In(-1) + e⁻ → F_O–v_In(-2)", "centre": "repulsive", "energy_released_eV": {"HSE06": 0.97, "DD-r²SCAN": 1.29, "HISS": 1.37, "r²SCAN": 0.67}, "barrier_on_the_curves_eV": {"HSE06": 0.01, "DD-r²SCAN": 0.0, "HISS": 0.0, "r²SCAN": 0.01}, "Marcus's_barrier_eV": {"HSE06": 0.0, "DD-r²SCAN": 0.0, "HISS": 0.0, "r²SCAN": 0.0}, "absorbed_light_that_frees_the_carrier_eV": {"HSE06": 1.93, "DD-r²SCAN": 2.44, "HISS": 2.65, "r²SCAN": 1.16}, "doubts_on_the_cross_section": "The coupling along the line is very weak, as it is where symmetry forbids it, so other vibrations, or a band just past the edge, may carry the capture.", "direct_multiphonon_cross_section_at_300_K_cm²": {"HSE06": 7.2e-19, "DD-r²SCAN": 1.3e-18, "HISS": 1.3e-18, "r²SCAN": 4.9e-19}, "its_range_among_the_hybrids_in_decades": 0.3, "in_HSE06": {"coupling_eV_per_u½Å": 0.0017, "coupling_taken_at": "F_O–v_In(-2)", "Sommerfeld_factor_at_300_K": 0.035, "coefficient_at_300_K_cm³_per_s": 1.8e-11, "cross_section_cm²": {"150 K": 3.1e-19, "450 K": 9.6e-19}, "its_activation_energy_near_300_K_eV": 0.02}}, "hole_capture": {"reaction": "F_O–v_In(-2) + h⁺ → F_O–v_In(-1)", "centre": "attractive", "energy_released_eV": {"HSE06": 1.64, "DD-r²SCAN": 2.23, "HISS": 2.17, "r²SCAN": 1.0}, "barrier_rests_on_an_extended_curve_in": "HSE06, DD-r²SCAN, HISS and r²SCAN", "Marcus's_barrier_eV": {"HSE06": 0.07, "DD-r²SCAN": 0.21, "HISS": 0.14, "r²SCAN": 0.04}, "emitted_light_eV": {"HSE06": 0.67, "DD-r²SCAN": 1.08, "HISS": 0.9, "r²SCAN": 0.51}, "its_width_at_0_K_eV": {"HSE06": 0.37, "DD-r²SCAN": 0.44, "HISS": 0.48, "r²SCAN": 0.32}, "absorbed_light_that_frees_the_carrier_eV": {"DD-r²SCAN": 3.49, "HISS": 3.53}, "doubts_on_the_cross_section": "An attractive centre often captures much faster through its hydrogen-like states.", "direct_multiphonon_cross_section_at_300_K_cm²": {"HSE06": 2.8e-15, "DD-r²SCAN": 6.5e-17, "HISS": 2.2e-15, "r²SCAN": 4.7e-15}, "its_range_among_the_hybrids_in_decades": 1.6, "in_HSE06": {"coupling_eV_per_u½Å": 0.0085, "coupling_taken_at": "F_O–v_In(-1)", "Sommerfeld_factor_at_300_K": 65.0, "coefficient_at_300_K_cm³_per_s": 1.4e-08, "cross_section_cm²": {"150 K": 2.1e-15, "450 K": 4.6e-15}, "its_activation_energy_near_300_K_eV": 0.03}}, "agreement_between_methods": {"the_level_lies": {"in the gap's upper half": "HSE06, DD-r²SCAN, HISS and r²SCAN"}, "the_lower_barrier_on_the_curves_is": {"the electron's": "HSE06, DD-r²SCAN, HISS and r²SCAN"}, "the_electron's_capture_is": {"not inverted": "HSE06 and r²SCAN", "inverted": "DD-r²SCAN and HISS"}, "the_hole's_capture_is": {"inverted": "HSE06, DD-r²SCAN, HISS and r²SCAN"}, "range_of_λ_among_the_hybrids_as_percent_of_its_mean": 20}, "atoms_in_HSE06": {"orbital_that_takes_the_carrier": "By Löwdin's projections at x = 0.5 and one k-point, which can make like atoms differ, it has 77% on O4 (mostly p) and 6% on O10 (mostly p), and 3% on the half of the atoms that is furthest from the defect.", "bonds_and_near_distances_that_change_most_Å_from_-1_to_-2": ["In4–O4 2.282 → 2.098", "In6–O4 2.266 → 2.096", "In5–O4 2.174 → 2.057", "In7–O10 2.256 → 2.153", "In5–O11 2.190 → 2.288", "O1–O4 2.988 → 3.086", "In6–O9 2.191 → 2.287", "O5–O4 3.070 → 3.162", "O1–O2 3.596 → 3.675"], "shortest_distances_between_a_vacancy's_neighbours_Å": ["O–F 3.00 → 3.01 (2.81 in the perfect crystal)", "O–O 2.99 → 3.09 (2.81 in the perfect crystal)", "O–F 3.08 → 3.06 (2.96 in the perfect crystal)", "O–O 3.07 → 3.16 (2.81 in the perfect crystal)", "O–O 3.11 → 3.13 (2.81 in the perfect crystal)", "O–O 3.12 → 3.14 (2.83 in the perfect crystal)"], "columns": "atom | place at x = 0, in Å from the defect's middle | move to x = 1, in Å | moments at x = 0 and 1, in μB | Bader charges likewise", "nearest_atoms": ["F1 | 0.48 0.55 0.81 | 0.01 0.01 0.00 | 0.00 0.00 | -0.79 -0.79", "In1 | -0.50 2.03 2.12 | 0.00 0.00 0.01 | 0.00 0.00 | 2.00 2.00", "In2 | 2.11 -0.24 2.12 | 0.00 0.00 0.00 | 0.00 0.00 | 1.99 1.99", "O1 | -1.55 -1.77 0.78 | 0.02 0.03 0.06 | 0.02 0.00 | -1.25 -1.26", "In3 | 1.72 1.98 -0.53 | 0.00 0.00 0.00 | 0.00 0.00 | 1.99 1.98", "O2 | 0.97 -2.28 -1.73 | 0.04 -0.02 -0.03 | 0.01 0.00 | -1.28 -1.29", "O3 | 1.11 0.80 -2.12 | 0.01 0.00 0.00 | 0.00 0.00 | -1.29 -1.29", "O4 | -2.10 -1.84 -2.15 | 0.01 -0.07 -0.04 | 0.86 0.00 | -0.76 -1.30", "O5 | -1.96 1.20 -1.74 | -0.01 0.02 -0.01 | 0.01 0.00 | -1.28 -1.29", "O6 | 0.87 1.02 3.46 | 0.00 0.00 0.01 | 0.00 0.00 | -1.31 -1.31", "O7 | 3.19 1.00 0.67 | 0.00 0.00 0.00 | 0.00 0.00 | -1.31 -1.31", "O8 | 0.94 3.27 1.09 | 0.00 0.00 0.01 | 0.00 0.00 | -1.31 -1.31", "In4 | -0.41 -3.12 -2.98 | -0.09 0.10 0.02 | 0.01 0.00 | 1.98 1.98", "In5 | -3.03 -0.07 -3.00 | 0.07 -0.14 0.05 | 0.01 0.00 | 1.97 1.97", "In6 | -2.68 -3.12 -0.37 | 0.05 0.12 -0.11 | 0.01 0.00 | 1.97 1.97", "O9 | -1.89 -4.51 1.13 | -0.01 0.02 -0.03 | 0.00 0.00 | -1.32 -1.32", "O10 | -4.09 -1.73 -3.93 | -0.10 0.00 -0.08 | 0.06 0.00 | -1.29 -1.31", "O11 | -4.24 1.05 -4.45 | 0.03 -0.02 0.03 | 0.00 0.00 | -1.32 -1.32", "In7 | -5.55 -0.55 -5.18 | 0.00 0.00 -0.01 | 0.00 0.00 | 1.97 1.97"]}, "curves_in_HSE06": {"columns": "x | Q in u½Å | the cell's energy in eV above its own minimum, of F_O–v_In(-1) | of F_O–v_In(-2). Brackets mark a point that the curve leaves out, as one charge's electrons are changing their state there or before it, and a dash one that wasn't obtained.", "points": ["-1.87 | -5.97 | 2.590 | (5.806)", "-1.35 | -4.32 | 1.390 | (4.335)", "-0.87 | -2.79 | 0.592 | 3.018", "-0.42 | -1.33 | 0.137 | 1.847", "0.00 | 0.00 | 0.000 | 0.970", "0.25 | 0.80 | 0.051 | 0.563", "0.50 | 1.60 | 0.202 | 0.258", "0.75 | 2.40 | 0.445 | 0.067", "1.00 | 3.20 | 0.743 | 0.000", "1.37 | 4.37 | (1.061) | 0.154", "1.72 | 5.49 | – | 0.618", "2.06 | 6.59 | – | 1.419", "2.41 | 7.70 | – | 2.623"]}, "host_crystal": {"primitive_cell_Å": ["5.0785 5.0785 5.0785", "5.0785 -5.0785 -5.0785", "-5.0785 5.0785 -5.0785"], "supercell_matrix": [[-1, 1, 0], [-1, -1, -2], [-1, -2, -1]], "nearest_image_Å": 14.4, "means_over_directions_in_r²SCAN": {"optical_permittivity": 4.31, "static_permittivity": 10.5, "mean_longitudinal_optical_phonon_meV": 70}, "masses_of_one_band_and_valley_in_HSE06": {"electron": {"density_of_states": 0.22, "harmonic_mean": 0.22}, "hole": {"density_of_states": 5.0, "harmonic_mean": 4.4}}}, "notes_on_the_results": {"notes_with_values_in_HSE06_unless_they_name_another_method": ["F_O–v_In(-1) is never the lowest charge (a negative U), by at least 0.17 eV: +1 and -2 are equal at 1.80 eV from the valence band's edge, though their lowest states and its own aren't all on one kind of site.", "When the lowest F_O–v_In(-2) was given a hole, it relaxed to a state 0.12 eV above the lowest F_O–v_In(-1), which lies on site 2 of In's 2 kinds (6 O at a mean 2.19 Å in the crystal)."]}, "run_times": ["HSE06 relaxation and search for lower electronic states in our DFT code, 4 runs (159 atoms): 22 to 40 s each on one H100.", "HSE06 in our DFT code: both charges' relaxations, the points of both curves, and the searches for lower electronic states (159 atoms): 204 s on one H100.", "HSE06 relaxation of the perfect supercell, and band edges in the primitive cell, in our DFT code (160 atoms): 18 s on one H200.", "HSE06 electron–phonon couplings with the band edges in our DFT code (159 atoms): 232 s on one H100.", "DD-r²SCAN in our DFT code: both charges' relaxations, the points of both curves, and the searches for lower electronic states (159 atoms): 351 s on one H100.", "DD-r²SCAN relaxation of the perfect supercell, and band edges in the primitive cell, in our DFT code (160 atoms): 16 s on one H100.", "HISS in our DFT code: both charges' relaxations, the points of both curves, and the searches for lower electronic states (159 atoms): 260 s on one H100.", "HISS relaxation of the perfect supercell, and band edges in the primitive cell, in our DFT code (160 atoms): 38 s on one H200.", "r²SCAN in our DFT code: both charges' relaxations, the points of both curves, and the searches for lower electronic states (159 atoms): 1,215 s on 32 vCPUs (AMD EPYC 9755).", "r²SCAN relaxation of the perfect supercell, and band edges in the primitive cell, in our DFT code (160 atoms): 84 s on 32 vCPUs (Intel Xeon)."]}